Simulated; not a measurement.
{"formula": "K4Na2Pd(HIO6)2·8H2O", "space_group": "P-1", "property": "Bader charges", "method": {"name": "r²SCAN, with Bader's analysis of the density", "program": "our DFT code", "known_error": "In our tests on over 100 crystals, our DFT code's and VASP's mean charges of an element differed by 0.01 e in the median, and by about 0.3 e at most, in perchlorates, where our DFT code's match a calculation with all the electrons."}, "notes": ["Sites are numbered by element in the order of the structure's list, and are given only where an element's atoms differ by 0.05 e or more.", "A Bader charge is not an oxidation state: in a salt it's usually smaller, and in an alloy it also counts how the atoms share the space.", "Our own script averages the atoms' charges, and gives any maximum of the density on a bond between two like atoms of a non-metal or metalloid to those atoms.", "The values leave out spin–orbit coupling.", "The remaining notes are on the crystal's structure and ground state.", "In our tests on compounds of Rh, Ir, Pd, Pt or Au with oxygen or a halogen, the gap in r²SCAN was typically 30 to 50% narrower than HSE06's, which may itself be too wide."], "structure": {"cell": {"a": 6.726, "b": 7.205, "c": 10.805, "alpha": 93.33, "beta": 103.29, "gamma": 94.96}, "sites": [["K", "2i", 0.3939, 0.6644, 0.3912], ["K", "2i", 0.4146, 0.6798, 0.8636], ["Na", "2i", 0.2075, 0.1755, 0.7663], ["Pd", "1a", 0, 0, 0], ["H", "2i", 0.0383, 0.4713, 0.8806], ["H", "2i", 0.1209, 0.5114, 0.6293], ["H", "2i", 0.1422, 0.3534, 0.5314], ["H", "2i", 0.149, 0.3842, 1.004], ["H", "2i", 0.1909, 0.9855, 0.4309], ["H", "2i", 0.1773, 0.8739, 0.6112], ["H", "2i", 0.321, 0.639, 0.1362], ["H", "2i", 0.3553, 0.8572, 0.1401], ["H", "2i", 0.4136, 0.8937, 0.6216], ["I", "2i", 0.1556, 0.2027, 0.2588], ["O", "2i", 0.0144, 0.2966, 0.3727], ["O", "2i", 0.1022, 0.8941, 0.8537], ["O", "2i", 0.1413, 0.9577, 0.3382], ["O", "2i", 0.1587, 0.4043, 0.9167], ["O", "2i", 0.1707, 0.4223, 0.1774], ["O", "2i", 0.2021, 0.4063, 0.6197], ["O", "2i", 0.2635, 0.0712, 0.1316], ["O", "2i", 0.2914, 0.9646, 0.6024], ["O", "2i", 0.4125, 0.2639, 0.3622], ["O", "2i", 0.4259, 0.7422, 0.1393]], "relaxed_in": "r²SCAN", "starting_structure": "a measured one from the Crystallography Open Database"}, "values": {"mean_charges_e": {"K": 0.89, "Na": 0.9, "Pd": 0.89, "H": 0.62, "I": 3.56, "O": -1.23}, "charges_of_unlike_sites_e": {"O1": -1.22, "O2": -1.1, "O3": -1.22, "O4": -1.3, "O5": -1.24, "O6": -1.3, "O7": -1.1, "O8": -1.29, "O9": -1.22, "O10": -1.28}, "mean_basin_volumes_Å3": {"K": 20.1, "Na": 8.5, "Pd": 18.5, "H": 1.7, "I": 8.7, "O": 17.0}}, "ground_state": {"method": "r²SCAN", "program": "our DFT code", "energy_above_hull_meV_per_atom": 0, "magnetic_order": "none"}, "run_times": {"this_property": ["Our DFT code, r²SCAN single point with Bader charges (47 atoms, 90 k-points): 21 s on 16 vCPUs (AMD EPYC)."]}}